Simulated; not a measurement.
{"formula": "RbTaO3", "space_group": "C2/m", "property": "point defect", "of": {"defect": "interstitial Ta"}, "method": {"name": "r²SCAN supercell at one k-point, searched from several starting structures in PBEsol, corrected for its size, and set against HSE06's band edges", "program": "VASP 6.6.1, with our DFT code for the band edges and the permittivity, and pydefect 0.10.1 for the correction"}, "notes": ["Charges from +5 to +1 were calculated, in a supercell of 60 atoms whose images lie 9.6 Å apart. There, at one mean-value k-point, away from Γ, VASP relaxed twelve defect structures with PBEsol, and then, with r²SCAN, the best at each charge that the defect held. A relaxation stops, often at its first step in the second functional, once it is predicted to gain under 4 meV more in the first or 8 meV in the second, and that gain is counted. One that runs out of steps may have up to 50 meV left. The size correction (after Kumagai and Oba) uses a static permittivity of 8 to 22 by axis.", "The band edges are HSE06's, by our DFT code, 5.1 eV apart. Aligned by the mean electrostatic potential, HSE06's valence-band top lies 0.73 eV below r²SCAN's, and its conduction-band bottom 0.31 eV above r²SCAN's, whose gap is 4.10 eV with the supercell's settings. These values leave out spin–orbit coupling, which narrows the ground state's gap by 0.03 eV. Unless it is said below, a deep level stays put while those edges move, so its depth changes by that edge's shift.", "Each charge's spin was chosen at a k-point that splits degenerate levels, and in PBEsol unless another came close there, so a higher one may be the true one. Only its likeliest places were calculated, so a lower one may have been missed. Only the nearest neighbours are listed, so longer bonds may be left out.", "The remaining notes are on the crystal's structure and ground state.", "In a wide-gap oxide of Ti, V, Nb, Ta, Mo or W, the gap in r²SCAN is typically 0 to 15% below the measured edge of absorption, by our tests."], "caution": "Some of these results are doubtful; see the notes after them.", "values": {"stable_charges": null, "transition_levels": null, "formation_energy_with_fermi_level_at_valence_band_top_eV": null, "formation_energy_with_fermi_level_in_mid_gap_eV": null}, "structure": {"cell": {"a": 9.614, "b": 8.52, "c": 8.169, "beta": 95.06}, "sites": [["Rb", "4g", 0, 0.234, 0], ["Rb", "4i", 0.3382, 0, 0.2608], ["Ta", "4h", 0, 0.1894, 0.5], ["Ta", "4i", 0.2604, 0, 0.6959], ["O", "4i", 0.1227, 0, 0.448], ["O", "4i", 0.3315, 0, 0.909], ["O", "8j", 0.1135, 0.34, 0.3977], ["O", "8j", 0.1197, 0.1672, 0.7111]], "relaxed_in": "r²SCAN", "starting_structure": "a measured one from the Crystallography Open Database"}, "ground_state": {"method": "r²SCAN", "program": "our DFT code", "energy_above_hull_meV_per_atom": 0, "magnetic_order": "none"}, "notes_on_the_results": {"notes": ["The defect's levels aren't settled, since at a charge of +5 the whole cell rearranged. Started from the same rearrangement, the perfect supercell gains nothing that matters in PBEsol, so the rearrangement is the defect's own, and reaches too far for this cell.", "The study goes on without counting those runs of the defect, so none of the numbers below is settled. As the Fermi level rises through the gap, the defect's charge goes from +5 to +4, then +3, then +2, then +1, then 0. (+5/+4) lies 2.29 eV above the valence-band top and 2.84 eV below the conduction-band bottom. (+4/+3) lies 2.45 eV above the valence-band top and 2.68 eV below the conduction-band bottom. (+3/+2) lies 3.73 eV above the valence-band top and 1.40 eV below the conduction-band bottom. (+2/+1) lies 4.70 eV above the valence-band top and 0.43 eV below the conduction-band bottom. (+1/0) isn't settled: at a charge of 0, its electron might trap itself in so polar a crystal, and no distortion that would trap it was calculated. It isn't known whether the defect can turn negative.", "At a charge of +3, it has 3 O at 1.88 to 2.00 Å, and 2 Rb atoms have moved 1.0 to 1.1 Å away from it. At a charge of +2, with one unpaired electron and 71% of the atoms' spin on one Ta, it has 3 O at 2.00 to 2.05 Å, and 2 Rb atoms have moved 0.9 to 1.1 Å away from it. At a charge of +4, with one unpaired electron and 81% of the atoms' spin on one Ta, it has 4 O at 1.93 to 2.05 Å, and 2 Rb atoms have moved 1.1 Å away from it. At a charge of +1, it has 3 O at 1.95 to 2.03 Å, and 2 Rb atoms have moved 0.9 to 1.1 Å away from it. At a charge of +5, it has 4 O at 1.78 to 1.90 Å, and one O atom has moved 2.4 Å towards it.", "Formation energy, not settled: 0.74 eV with the Fermi level in mid-gap (−11.70 eV at the valence-band top and 6.45 eV or less at the conduction-band bottom), under the conditions of growth that favour the defect most, with a chemical potential, counted from the element at 0 K, of 0.00 eV for Ta, in equilibrium with elemental Ta. Under the conditions that favour it least, it costs 8.81 eV more. Where the energy is below zero, the defect would form until it had moved the Fermi level.", "At a charge of +4 the defect can capture an electron from the conduction-band bottom, which frees 2.68 eV. Its luminescence isn't settled, since its levels aren't, so these numbers are only for information. The atoms then move, by 4.8 amu^½ Å in mass-weighted distance, and give 0.76 eV to phonons, so the emission peaks at 1.92 eV. Of that relaxation, 0.44 eV is the correction for the cell's size, mostly for the ions' polarisation beyond it. The motion and its forces are only those within the cell. By the forces that set off that motion, the phonons' mean energy is 67 meV, and so the Huang–Rhys factor is 11. That makes the band 0.53 eV wide at half its height in the cold, and 0.58 eV at 300 K. The two states' parabolas cross 1.2 eV up, which is the classical barrier to capture without light. Any error in HSE06's gap passes into these energies.", "At a charge of +5 and +4 at least one starting structure didn't settle, or rearranged the whole cell, and is left out. Where Ta has a partly filled d or f shell, its levels are less sure, since r²SCAN misplaces such a shell. At a charge of +5 the correction for the cell's size is 2.9 eV. It takes the charge as a point, and hasn't been tested here at so high a charge, so what rests on that state is less sure than usual.", "These further numbers aren't settled. Another state at a charge of +5 isn't counted, since the whole cell rearranged. If it is counted, then by r²SCAN's own states, at +5, +4, +3, +2 and +1, (+5/+3) lies 1.42 eV below the conduction-band bottom. The formation energy in mid-gap is then −1.55 eV, under the conditions of growth that favour the defect most. With a calculated band mass of 3.2 free-electron masses, a hydrogen-like model would bind the electron at a charge of 0 by roughly 0.2 eV, though it doesn't hold for so tight an orbit."], "on_the_method": {"known_error": "This sort of defect wasn't checked systematically, but donors' levels deeper than 0.1 eV were 0.4 eV from measured ones on average, and anion vacancies' 0.6 eV; formation energies were 0.5 eV off for Schottky and Frenkel pairs, nearly all in halides, and a like calculation of neutral oxygen vacancies was 0.8 eV off."}}, "run_times": {"this_property": ["Our DFT code, r²SCAN single point (20 atoms, 32 k-points): 14 s on 4 vCPUs (Intel Xeon 6975P-C).", "Our DFT code, HSE06 single point with band energies (20 atoms, 18 k-points, bands at 4 k-points): 80 s on 16 vCPUs (AMD EPYC).", "Our DFT code, r²SCAN single point with band energies (20 atoms, 75 k-points, bands at 4 k-points): 17 s on 4 vCPUs (Intel Xeon Platinum 8488C).", "Our DFT code, r²SCAN DFPT Γ-point phonons, permittivity and Born charges with their ground state (20 atoms, 32 k-points, further k-points of its own for the field's response): 31 s on 16 vCPUs (AMD EPYC).", "pydefect, finite-size charge corrections, 20 runs: 2 to 3 s each on 4 vCPUs (AMD EPYC), summing to 53 s.", "Its runs, timed or not, include those on the perfect crystal, and any on an element, but not those behind its hull of competing phases."]}}